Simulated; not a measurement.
{"formula": "Rb3K3Te4S2", "space_group": "P-62m", "property": "electric field gradients and quadrupole couplings", "method": {"name": "r²SCAN+rVV10", "program": "dft", "known_error": "In our tests on 74 crystals, 83 quadrupole couplings of various elements lay typically 10% from the measured ones, and within 25% four times in five, though small ones can be far off."}, "notes": ["The gradients are for atoms at rest. Vzz is the tensor's principal value of largest size. A coupling is the size of eQVzz/h, for the isotope's tabulated quadrupole moment Q (Stone, IAEA, INDC(NDS)-0833, 2021).", "Spin–orbit coupling is left out, which can move the gradients at and beside Te. In our tests it moved some heavy elements' by next to nothing, and Bi's in Bi₂Se₃ by over half.", "The remaining notes are on the crystal's structure and ground state.", "Without spin–orbit coupling, a narrow gap in r²SCAN+rVV10 of a compound of Sb, Te, Hg or Tl can be too wide as well as too narrow.", "With spin–orbit coupling a gap in r²SCAN+rVV10 is usually too narrow, so it needn't be nearer the real one than the gap without."], "structure": {"cell": {"a": 9.306, "c": 6.46}, "sites": [["Rb", "3f", 0.3309, 0, 0], ["K", "3g", 0.7094, 0, 0.5], ["Te", "4h", "1/3", "2/3", 0.2847], ["S", "2e", 0, 0, 0.1664]], "relaxed_in": "r²SCAN+rVV10", "starting_structure": "a calculated one from the Open Quantum Materials Database"}, "values": {"sites": {"Rb": {"Vzz_1e21_V_per_m2": -1.57, "asymmetry": 0.25, "isotope": "87Rb", "quadrupole_coupling_size_MHz": 5.07, "highest_NQR_line_MHz": 2.56}, "K": {"Vzz_1e21_V_per_m2": -0.4, "asymmetry": 0.34, "Vzz_axis": "along c", "isotope": "39K", "quadrupole_coupling_size_MHz": 0.584, "highest_NQR_line_MHz": 0.297}, "Te": {"Vzz_1e21_V_per_m2": 86.0, "asymmetry": 0.0}, "S": {"Vzz_1e21_V_per_m2": 28.9, "asymmetry": 0.0, "isotope": "33S", "quadrupole_coupling_size_MHz": 48.5, "highest_NQR_line_MHz": 24.2}}}, "ground_state": {"method": "r²SCAN+rVV10", "program": "dft", "energy_above_hull_meV_per_atom": 53, "magnetic_order": "none"}, "run_times": {"this_property": ["r²SCAN+rVV10 single point with electric field gradients (12 atoms, 96 k-points): 38 s on 4 vCPUs (Intel Xeon)."]}}